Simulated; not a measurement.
{"formula": "Gd4Ga2O9", "space_group": "P2_1/c", "property": "electronic permittivity and Born charges", "method": {"name": "HSE06 perturbation theory, with the ions held, on the structure from r²SCAN, in its magnetic order", "program": "dft", "known_error": "In our tests of HSE06 on 15 magnetic insulators, beside four in which it gave no value or didn't finish, the electronic permittivity was typically 6% from the measured one, and no crystal's mean error was much over 10%, except in two compounds of Eu, whose values were 20 and 51% too high."}, "notes": ["The indices and the reflectance, at normal incidence, hold well below the gap and above the vibrations, and the polarisability is by Clausius and Mossotti's relation. A single permittivity is a mean over directions, and the single index and the reflectance follow from the mean electronic permittivity. The principal indices are listed lowest first, and the birefringence is their spread.", "Tensors have x along a and y in the plane of a and b, and a Born tensor is that of the atom at its site's listed position, with a row for each direction of the field. An element's sites are numbered in the structure's order.", "The structure's stability wasn't tested in HSE06.", "The remaining notes are on the crystal's structure and ground state.", "The gap in r²SCAN is typically 20 to 30% too narrow, by our tests.", "r²SCAN can choose the wrong magnetic order, or give one to a crystal that really has none."], "caution": "The crystal's structure or ground state is in some doubt; see the notes after the results.", "values": {"electronic_permittivity": 3.57, "refractive_index": 1.89, "principal_refractive_indices": [1.876, 1.891, 1.903], "birefringence": 0.027, "reflectance_below_the_gap": 0.095, "electronic_polarisability_Å3_per_formula_unit": 23.9, "electronic_permittivity_tensor": [[3.55, 0, 0.03], [0, 3.62, 0], [0.03, 0, 3.54]], "born_charges_e": [{"site": "Gd1", "mean": 3.78, "tensor": [[4.19, 0.04, 0.05], [0, 3.83, -0.37], [0.05, -0.25, 3.33]]}, {"site": "Gd2", "mean": 3.87, "tensor": [[3.96, -0.06, -0.11], [-0.05, 3.88, -0.31], [-0.01, -0.51, 3.77]]}, {"site": "Gd3", "mean": 3.91, "tensor": [[4.33, -0.05, 0.17], [-0.05, 3.95, 0.46], [0.11, 0.58, 3.43]]}, {"site": "Gd4", "mean": 3.77, "tensor": [[3.78, -0.01, 0.08], [-0.04, 3.88, 0.28], [0.07, 0.2, 3.64]]}, {"site": "Ga1", "mean": 2.73, "tensor": [[2.35, 0.2, 0.09], [0.23, 2.74, 0.22], [0.06, 0.37, 3.1]]}, {"site": "Ga2", "mean": 2.73, "tensor": [[2.31, 0.23, -0.01], [0.26, 2.88, -0.13], [0, -0.23, 3.01]]}, {"site": "O1", "mean": -2.21, "tensor": [[-2.27, -0.19, -0.17], [-0.11, -2.63, -0.33], [-0.12, -0.2, -1.74]]}, {"site": "O2", "mean": -2.32, "tensor": [[-2.35, 0.42, -0.35], [0.28, -2.46, 0.11], [-0.17, -0.04, -2.14]]}, {"site": "O3", "mean": -2.29, "tensor": [[-2.11, 0.3, 0.3], [0.18, -2.11, 0.14], [0.11, 0.04, -2.64]]}, {"site": "O4", "mean": -2.45, "tensor": [[-2.48, 0.06, 0.13], [0.02, -2.23, -0.14], [0.08, -0.18, -2.65]]}, {"site": "O5", "mean": -2.26, "tensor": [[-2.1, 0.36, -0.38], [0.25, -2.23, 0.09], [-0.21, 0.06, -2.45]]}, {"site": "O6", "mean": -2.16, "tensor": [[-2.52, 0.01, 0.01], [0.03, -1.94, -0.09], [-0.01, -0.19, -2.03]]}, {"site": "O7", "mean": -2.53, "tensor": [[-2.51, -0.07, -0.17], [-0.04, -2.51, -0.16], [-0.14, -0.24, -2.56]]}, {"site": "O8", "mean": -2.24, "tensor": [[-2.38, -0.21, 0.1], [-0.13, -2.67, 0.38], [0.08, 0.35, -1.67]]}, {"site": "O9", "mean": -2.33, "tensor": [[-2.19, -0.36, 0.26], [-0.23, -2.4, -0.06], [0.09, -0.12, -2.39]]}]}, "structure": {"cell": {"a": 7.505, "b": 10.684, "c": 11.408, "beta": 108.21}, "sites": [["Gd", "4e", 0.0839, 0.1156, 0.4093], ["Gd", "4e", 0.235, 0.6141, 0.7175], ["Gd", "4e", 0.2756, 0.0953, 0.8021], ["Gd", "4e", 0.4083, 0.631, 0.0593], ["Ga", "4e", 0.0851, 0.6777, 0.3877], ["Ga", "4e", 0.4488, 0.1725, 0.122], ["O", "4e", 0.0226, 0.5221, 0.3224], ["O", "4e", 0.0342, 0.2285, 0.7487], ["O", "4e", 0.1153, 0.7378, 0.5422], ["O", "4e", 0.189, 0.0044, 0.6048], ["O", "4e", 0.317, 0.2365, 0.9726], ["O", "4e", 0.32, 0.7314, 0.3848], ["O", "4e", 0.335, 0.0016, 0.3923], ["O", "4e", 0.4326, 0.0052, 0.142], ["O", "4e", 0.4773, 0.2417, 0.7675]], "relaxed_in": "r²SCAN", "starting_structure": "a calculated one from the Materials Project"}, "ground_state": {"method": "r²SCAN", "program": "dft", "energy_above_hull_meV_per_atom": 27, "magnetic_order": "antiferromagnetic", "kind_of_order_is_decided_in_this_method": false}, "notes_on_the_results": {"notes": ["The field's k-mesh was a little too coarse. So HSE06's response is corrected by half of the change that PBEsol shows from that mesh to a converged one, since HSE06's electronic permittivity changed by about that share in our tests. Uncorrected, the mean electronic permittivity is 3.55.", "The remaining notes are on the crystal's structure and ground state.", "The magnetic order is undecided, since the lowest states are too close to rank with confidence."]}, "run_times": {"this_property": ["HSE06 single point (60 atoms, 4 k-points, spin-polarised): 4.1 min on 16 vCPUs (Intel Xeon).", "HSE06 DFPT permittivity and Born charges with their ground state (60 atoms, 4 k-points, spin-polarised): 66 min on 32 vCPUs (AMD EPYC).", "PBEsol single point (60 atoms, 12 k-points, spin-polarised): 59 s on 4 vCPUs (AMD EPYC 9R45).", "PBEsol single point (60 atoms, 48 k-points, spin-polarised): 82 s on 16 vCPUs (AMD EPYC).", "PBEsol single point with band energies, 2 runs (60 atoms, 48 k-points, spin-polarised): 2.9 min (bands at 5 k-points) and 4.7 min (bands at 54 k-points) on 16 vCPUs.", "PBEsol DFPT permittivity and Born charges with their ground state (60 atoms, 4 k-points, spin-polarised): 9.9 min on 16 vCPUs (AMD EPYC).", "PBEsol DFPT permittivity and Born charges with their ground state (60 atoms, 12 k-points, 48-point k-mesh for the field's response in a reduced basis, spin-polarised): 12 min on one H100 GPU.", "Together these used 41 vCPU-hours and 12 min of an H100."]}}